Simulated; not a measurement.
{"material": "amorphous Sr₀.₇Hf₀.₃O₁.₃ on monolayer MoS₂", "family": "amorphous insulators on monolayer channels", "design": {"channel": "MoS2", "host": "Sr", "guest": "Hf", "share": 0.3, "nitrogen": 0}, "what": "one periodic stack of amorphous Sr₀.₇Hf₀.₃O₁.₃ and monolayer MoS₂, with two interfaces", "formula": "Hf14Mo12Sr33H8O65S24", "method": "A stack is periodic, with one perfect trigonal prismatic sheet of 12 formula units between the two faces of a film of the insulator. The film was melted and quenched alone by the learned potential PET-MAD, with every mass set to 25 u, and four hydrogens on each face, which extra anions balance (two H₂O in an oxide). Restraints kept it within 21 Å, the anions apart, and each hydrogen on an anion near its face. That potential, with D3's dispersion, laid the sheet on the film and set the stack's height. Then r²SCAN+rVV10 relaxed its atoms for up to about eight steps at Γ, and r²SCAN at one other k-point lined up the sheet and the film's middle by the potentials at their atoms. The insulator's edges are medians over 6 cells of the glass alone, which PET-MAD quenched and r²SCAN relaxed. They are from PBE0 with 1/ε∞ of exact exchange, in one snapshot of PET-MAD's zero-point and 300 K vibrations. The sheet is cut from the 2H crystal, as r²SCAN+rVV10 relaxes that. Its edges are the free sheet's in HSE06, each moved as spin–orbit coupling moves r²SCAN's. The code is our DFT code, but for the crystal, the spin–orbit shifts and the glass's ε∞, which are VASP's.", "check_against_measurements": {"summary": "This method failed its check, against 20 barriers for holes by photoemission on MoS₂ and WS₂ of one or more layers. A change of insulator was 1.31 eV off (root mean square), where 0.5 was allowed and predicting no change gives 1.28. The values were 1.0 eV off, and the worst, one each of TiO₂ and ZnO, 2.5 eV. Three changes of channel on silica were 0.95 eV off, against 0.57. Six conduction edges by internal photoemission were from 0.4 eV too low to 1.4 eV too high. These figures are from before hydrogen was tethered to the anions in the melt. The channel's gap, which the barrier for electrons subtracts, is unchecked, as are the density, the permittivity and the bonds.", "properties": {}}, "caveats": ["The barriers rest on the dipoles of the film's faces, which the potential and the assumed amount of hydrogen set, and the standard errors leave that out. The potential feels no long-range field, and nothing keeps a film unpolarised. So a stack's barriers are for the film's middle, between faces whose own can differ by 2 eV. An insulator that is grown on a sheet may meet it quite differently, and its screening of the sheet's gap isn't included.", "A stack has a gap if r²SCAN gives it over 0.3 eV at its one k-point. The others are averaged in, and the mean is unsound if they are the majority.", "By our own rule, a cell is partly crystallised if its cations' strongest Bragg peak is over half a perfect crystal's. Glassy ones have 0.15 to 0.4 of it, and some lie between.", "The hybrid's gaps of these glasses can miss those of real films by about 2 eV either way. Silica's is 9.9 eV against a measured 8.9 (Afanas'ev and Stesmans, 2000).", "The quick quench leaves defects in some films, such as molecules of water, or silicon with under four anions."], "this_stack": {"electron_barrier_ev": null, "hole_barrier_ev": null, "r2scan_gap_at_one_k_point_ev": 0.18}, "mean_of_all_stacks": {"electron_barrier_ev": null, "hole_barrier_ev": null, "percent_with_a_gap": 25.0}, "partly_crystallised": false, "strongest_bragg_peak_of_the_cations": 0.439, "closest_pair_across_without_hydrogen": {"atoms": "S–O", "angstrom": 2.88}, "hydrogens_on_no_anion": 0, "quench_ps": 15.6, "structure_from_learned_potential": {"lattice_angstrom": [[11.0, 0.0, 0.0], [-5.5, 9.526, 0.0], [0.0, 0.0, 26.306]], "sites_fractional": [["Mo", 0.1639, 0.6707, 0.0548], ["S", 0.8312, 0.3381, 0.9947], ["S", 0.8325, 0.3381, 0.1127], ["Mo", 0.3302, 0.0028, 0.0562], ["S", 0.9972, 0.6717, 0.9959], ["S", 0.9979, 0.6701, 0.1144], ["Mo", 0.1641, 0.172, 0.0562], ["S", 0.8312, 0.8387, 0.9972], ["S", 0.8304, 0.8376, 0.1149], ["Mo", 0.3311, 0.505, 0.0552], ["S", 0.9959, 0.1696, 0.9968], ["S", 0.9968, 0.1728, 0.1147], ["Mo", 0.4967, 0.8375, 0.055], ["S", 0.165, 0.5043, 0.9955], ["S", 0.1638, 0.5045, 0.1136], ["Mo", 0.4968, 0.3376, 0.0557], ["S", 0.1641, 0.0047, 0.9975], ["S", 0.164, 0.0042, 0.1152], ["Mo", 0.664, 0.6729, 0.0555], ["S", 0.3318, 0.3383, 0.997], ["S", 0.3312, 0.3397, 0.1148], ["Mo", 0.8297, 0.004, 0.056], ["S", 0.4979, 0.6715, 0.9961], ["S", 0.4967, 0.6722, 0.1144], ["Mo", 0.6651, 0.1714, 0.0544], ["S", 0.331, 0.8386, 0.9961], ["S", 0.33, 0.8357, 0.1143], ["Mo", 0.8326, 0.5047, 0.0546], ["S", 0.4956, 0.1693, 0.9968], ["S", 0.4987, 0.1713, 0.1145], ["Mo", 0.9969, 0.8366, 0.0559], ["S", 0.6643, 0.5054, 0.9968], ["S", 0.6653, 0.5057, 0.1134], ["Mo", 0.9977, 0.3381, 0.0544], ["S", 0.664, 0.0037, 0.9958], ["S", 0.662, 0.0053, 0.1138], ["O", 0.722, 0.9523, 0.2255], ["O", 0.537, 0.5289, 0.4298], ["O", 0.3462, 0.5777, 0.3283], ["Sr", 0.211, 0.9984, 0.7556], ["O", 0.1218, 0.838, 0.3521], ["O", 0.5268, 0.8068, 0.7825], ["Sr", 0.8902, 0.4027, 0.5749], ["O", 0.5089, 0.5254, 0.8163], ["O", 0.5055, 0.6181, 0.7011], ["O", 0.8457, 0.6012, 0.3895], ["O", 0.1244, 0.7381, 0.7832], ["O", 0.1095, 0.6833, 0.5862], ["O", 0.649, 0.2946, 0.6199], ["Sr", 0.1795, 0.6753, 0.292], ["Sr", 0.9836, 0.3489, 0.4465], ["O", 0.7896, 0.5359, 0.8187], ["O", 0.1236, 0.1392, 0.5117], ["O", 0.1072, 0.9308, 0.6695], ["Sr", 0.5845, 0.0875, 0.2377], ["O", 0.8267, 0.1632, 0.5415], ["Sr", 0.478, 0.4409, 0.3381], ["O", 0.9308, 0.4435, 0.7511], ["Hf", 0.162, 0.3908, 0.3399], ["Sr", 0.2478, 0.9985, 0.5011], ["Sr", 0.7092, 0.2944, 0.7065], ["O", 0.3857, 0.8708, 0.5384], ["O", 0.9248, 0.5944, 0.2624], ["Hf", 0.7625, 0.0641, 0.3797], ["Hf", 0.8759, 0.3918, 0.8199], ["O", 0.7115, 0.0892, 0.3106], ["Hf", 0.392, 0.4552, 0.7468], ["O", 0.9612, 0.2671, 0.823], ["Sr", 0.7395, 0.7041, 0.7655], ["Sr", 0.7734, 0.0849, 0.6318], ["O", 0.6944, 0.9864, 0.8542], ["Hf", 0.8962, 0.8509, 0.6545], ["Sr", 0.1997, 0.1775, 0.6191], ["Hf", 0.2131, 0.686, 0.5199], ["Sr", 0.0733, 0.0889, 0.4007], ["O", 0.7571, 0.8448, 0.5141], ["O", 0.5932, 0.8842, 0.4077], ["O", 0.8818, 0.0741, 0.4487], ["Hf", 0.3058, 0.7304, 0.7928], ["O", 0.523, 0.2675, 0.2844], ["Sr", 0.6614, 0.4602, 0.2312], ["O", 0.2146, 0.2425, 0.3255], ["Sr", 0.0522, 0.6431, 0.6935], ["O", 0.6358, 0.0428, 0.7237], ["Sr", 0.8871, 0.6903, 0.5311], ["Sr", 0.3655, 0.6558, 0.4159], ["O", 0.9447, 0.0198, 0.6032], ["O", 0.3088, 0.5768, 0.5146], ["O", 0.5453, 0.3196, 0.891], ["Sr", 0.0425, 0.3087, 0.7303], ["O", 0.3367, 0.7801, 0.7099], ["Hf", 0.9849, 0.7175, 0.8396], ["O", 0.0121, 0.8403, 0.4575], ["O", 0.785, 0.3225, 0.2255], ["O", 0.3677, 0.2205, 0.8051], ["O", 0.7149, 0.4435, 0.5301], ["Sr", 0.177, 0.4362, 0.8689], ["O", 0.0875, 0.5488, 0.3769], ["Sr", 0.5617, 0.7998, 0.2943], ["O", 0.7325, 0.2166, 0.4164], ["O", 0.7664, 0.7175, 0.6032], ["Sr", 0.8453, 0.3687, 0.3222], ["O", 0.5667, 0.4125, 0.7369], ["O", 0.381, 0.8895, 0.271], ["O", 0.8507, 0.6695, 0.6937], ["O", 0.0578, 0.397, 0.2784], ["Sr", 0.3304, 0.8998, 0.6235], ["O", 0.0566, 0.9727, 0.2503], ["Sr", 0.3385, 0.3805, 0.4873], ["O", 0.8272, 0.7644, 0.8794], ["O", 0.6641, 0.2424, 0.8047], ["O", 0.0108, 0.5438, 0.8644], ["Sr", 0.8892, 0.7655, 0.3068], ["O", 0.2455, 0.7867, 0.4515], ["Sr", 0.5614, 0.7362, 0.8719], ["O", 0.2053, 0.3799, 0.4173], ["Sr", 0.2859, 0.0494, 0.2956], ["O", 0.4742, 0.2036, 0.4887], ["O", 0.2545, 0.516, 0.7734], ["O", 0.6424, 0.6236, 0.285], ["Hf", 0.564, 0.3725, 0.8147], ["O", 0.544, 0.8651, 0.6286], ["O", 0.7699, 0.8881, 0.6988], ["Hf", 0.5409, 0.8227, 0.7014], ["O", 0.3282, 0.6825, 0.8625], ["Sr", 0.9315, 0.0343, 0.8573], ["Sr", 0.6257, 0.5121, 0.6502], ["O", 0.0105, 0.5638, 0.4883], ["Sr", 0.6724, 0.4009, 0.441], ["O", 0.1401, 0.839, 0.8908], ["O", 0.9623, 0.2347, 0.3624], ["O", 0.3953, 0.9519, 0.8111], ["O", 0.1645, 0.1986, 0.8925], ["Sr", 0.747, 0.7686, 0.4252], ["Hf", 0.9115, 0.0439, 0.5222], ["O", 0.3508, 0.1056, 0.5854], ["Hf", 0.5973, 0.0257, 0.8003], ["O", 0.9875, 0.8818, 0.802], ["Sr", 0.5461, 0.7088, 0.5632], ["O", 0.2514, 0.2974, 0.7058], ["Hf", 0.0516, 0.7053, 0.4114], ["O", 0.9251, 0.3257, 0.6569], ["Sr", 0.5909, 0.0346, 0.4826], ["Hf", 0.5265, 0.2851, 0.561], ["Sr", 0.3229, 0.095, 0.8844], ["O", 0.4477, 0.4065, 0.5783], ["Sr", 0.9439, 0.1209, 0.2708], ["O", 0.8523, 0.9431, 0.3516], ["H", 0.0508, 0.943, 0.2156], ["H", 0.8771, 0.3428, 0.2152], ["H", 0.9306, 0.5357, 0.2365], ["H", 0.7267, 0.9055, 0.1955], ["H", 0.1843, 0.7857, 0.9011], ["H", 0.6103, 0.3685, 0.9179], ["H", 0.1571, 0.1997, 0.9289], ["H", 0.7996, 0.7148, 0.9113]]}, "structure_after_r2scan": {"lattice_angstrom": [[11.0, 0.0, 0.0], [-5.5, 9.526, 0.0], [0.0, 0.0, 26.306]], "sites_fractional": [["Mo", 0.2137, 0.7628, 0.0637], ["S", 0.8806, 0.4296, 0.004], ["S", 0.8818, 0.4308, 0.1235], ["Mo", 0.3807, 0.0948, 0.0646], ["S", 0.0464, 0.7621, 0.0046], ["S", 0.0472, 0.7623, 0.1236], ["Mo", 0.2141, 0.2627, 0.064], ["S", 0.8812, 0.9303, 0.004], ["S", 0.8804, 0.9295, 0.1229], ["Mo", 0.3798, 0.5955, 0.0633], ["S", 0.0472, 0.2638, 0.0047], ["S", 0.0469, 0.263, 0.1234], ["Mo", 0.5473, 0.93, 0.0632], ["S", 0.2131, 0.5962, 0.004], ["S", 0.2143, 0.5966, 0.1234], ["Mo", 0.5464, 0.4295, 0.0642], ["S", 0.2152, 0.095, 0.0053], ["S", 0.2135, 0.0956, 0.1238], ["Mo", 0.7136, 0.7638, 0.0632], ["S", 0.3802, 0.4284, 0.0042], ["S", 0.3798, 0.4297, 0.1235], ["Mo", 0.8803, 0.0961, 0.0638], ["S", 0.5466, 0.7627, 0.0036], ["S", 0.5458, 0.7623, 0.1224], ["Mo", 0.7159, 0.2637, 0.0643], ["S", 0.38, 0.9298, 0.0041], ["S", 0.3808, 0.928, 0.1237], ["Mo", 0.8812, 0.596, 0.0636], ["S", 0.548, 0.2624, 0.0061], ["S", 0.5479, 0.2622, 0.1238], ["Mo", 0.047, 0.9287, 0.0639], ["S", 0.7128, 0.5949, 0.0047], ["S", 0.7148, 0.5984, 0.1228], ["Mo", 0.047, 0.4305, 0.0638], ["S", 0.7147, 0.0975, 0.0042], ["S", 0.714, 0.0958, 0.1231], ["O", 0.7029, 0.9249, 0.2197], ["O", 0.5237, 0.5018, 0.4262], ["O", 0.3296, 0.5518, 0.3234], ["Sr", 0.1942, 0.9669, 0.7536], ["O", 0.107, 0.8069, 0.3485], ["O", 0.517, 0.7848, 0.7816], ["Sr", 0.8742, 0.3773, 0.5722], ["O", 0.4912, 0.4989, 0.8142], ["O", 0.4937, 0.5968, 0.6984], ["O", 0.8301, 0.5628, 0.3825], ["O", 0.1103, 0.7113, 0.7835], ["O", 0.0909, 0.6571, 0.5818], ["O", 0.6253, 0.2447, 0.617], ["Sr", 0.1636, 0.6481, 0.2875], ["Sr", 0.9747, 0.3201, 0.4442], ["O", 0.7748, 0.5127, 0.8187], ["O", 0.1069, 0.1079, 0.5035], ["O", 0.0894, 0.9018, 0.6676], ["Sr", 0.574, 0.07, 0.237], ["O", 0.8201, 0.1425, 0.5371], ["Sr", 0.4611, 0.4133, 0.3353], ["O", 0.9157, 0.4195, 0.7497], ["Hf", 0.146, 0.3632, 0.3347], ["Sr", 0.2304, 0.9682, 0.496], ["Sr", 0.6952, 0.2696, 0.7037], ["O", 0.3766, 0.8262, 0.5357], ["O", 0.9104, 0.5692, 0.2568], ["Hf", 0.7468, 0.037, 0.3764], ["Hf", 0.8596, 0.3661, 0.818], ["O", 0.6968, 0.0628, 0.307], ["Hf", 0.3789, 0.4346, 0.7437], ["O", 0.9453, 0.2411, 0.8201], ["Sr", 0.7286, 0.6737, 0.7605], ["Sr", 0.7616, 0.0633, 0.6279], ["O", 0.6797, 0.962, 0.8557], ["Hf", 0.8789, 0.8226, 0.6502], ["Sr", 0.1871, 0.1482, 0.6172], ["Hf", 0.1913, 0.6531, 0.5162], ["Sr", 0.058, 0.0632, 0.397], ["O", 0.7353, 0.8212, 0.5105], ["O", 0.5753, 0.8563, 0.4024], ["O", 0.8624, 0.0434, 0.4442], ["Hf", 0.2944, 0.7083, 0.7907], ["O", 0.5089, 0.2425, 0.2808], ["Sr", 0.6511, 0.4363, 0.2293], ["O", 0.1961, 0.2137, 0.3183], ["Sr", 0.0381, 0.6181, 0.6915], ["O", 0.6291, 0.0212, 0.7238], ["Sr", 0.8662, 0.6644, 0.5288], ["Sr", 0.3465, 0.6267, 0.4118], ["O", 0.931, 0.9903, 0.5981], ["O", 0.2761, 0.535, 0.5095], ["O", 0.5252, 0.2961, 0.8905], ["Sr", 0.0277, 0.2845, 0.7277], ["O", 0.3267, 0.7605, 0.7095], ["Hf", 0.9704, 0.6901, 0.8408], ["O", 0.9868, 0.8052, 0.4523], ["O", 0.7852, 0.2992, 0.2214], ["O", 0.3503, 0.1921, 0.8042], ["O", 0.6935, 0.4169, 0.5317], ["Sr", 0.1639, 0.4106, 0.8639], ["O", 0.0745, 0.519, 0.3735], ["Sr", 0.5482, 0.7745, 0.2925], ["O", 0.7197, 0.1911, 0.4124], ["O", 0.7422, 0.6919, 0.5998], ["Sr", 0.8304, 0.3466, 0.3243], ["O", 0.5521, 0.3888, 0.7351], ["O", 0.3634, 0.8663, 0.2642], ["O", 0.8335, 0.6381, 0.6877], ["O", 0.0382, 0.3694, 0.273], ["Sr", 0.3165, 0.8691, 0.6199], ["O", 0.0364, 0.9405, 0.2458], ["Sr", 0.3242, 0.3512, 0.4841], ["O", 0.8283, 0.746, 0.8858], ["O", 0.6483, 0.218, 0.8042], ["O", 0.9939, 0.5147, 0.8645], ["Sr", 0.8747, 0.7357, 0.3049], ["O", 0.2263, 0.7578, 0.4489], ["Sr", 0.5495, 0.7094, 0.8684], ["O", 0.1969, 0.3493, 0.4106], ["Sr", 0.2666, 0.0239, 0.2915], ["O", 0.4654, 0.1684, 0.4861], ["O", 0.241, 0.4944, 0.7712], ["O", 0.627, 0.5983, 0.2812], ["Hf", 0.5457, 0.3456, 0.8121], ["O", 0.5334, 0.8465, 0.628], ["O", 0.7589, 0.8631, 0.696], ["Hf", 0.5326, 0.8037, 0.7003], ["O", 0.3155, 0.6584, 0.8616], ["Sr", 0.9171, 0.0091, 0.8539], ["Sr", 0.6043, 0.484, 0.6448], ["O", 0.9876, 0.533, 0.4836], ["Sr", 0.662, 0.3744, 0.4411], ["O", 0.135, 0.8115, 0.8909], ["O", 0.9481, 0.2076, 0.3585], ["O", 0.3841, 0.9289, 0.8101], ["O", 0.1454, 0.1728, 0.8942], ["Sr", 0.7296, 0.7435, 0.4219], ["Hf", 0.8971, 0.0171, 0.5181], ["O", 0.3272, 0.0656, 0.5796], ["Hf", 0.586, 0.0018, 0.7999], ["O", 0.9687, 0.8504, 0.8016], ["Sr", 0.5234, 0.6924, 0.5597], ["O", 0.2387, 0.2754, 0.7038], ["Hf", 0.0331, 0.6735, 0.4078], ["O", 0.9098, 0.3033, 0.6548], ["Sr", 0.5777, 0.0046, 0.4792], ["Hf", 0.5074, 0.2458, 0.5588], ["Sr", 0.3071, 0.0681, 0.8819], ["O", 0.4209, 0.3602, 0.5769], ["Sr", 0.9261, 0.0899, 0.2686], ["O", 0.8334, 0.9141, 0.3466], ["H", 0.0271, 0.8966, 0.2133], ["H", 0.8821, 0.3208, 0.2272], ["H", 0.9107, 0.4992, 0.2346], ["H", 0.7133, 0.857, 0.2001], ["H", 0.1859, 0.7605, 0.8944], ["H", 0.6037, 0.3461, 0.9128], ["H", 0.1394, 0.176, 0.9307], ["H", 0.805, 0.7022, 0.919]]}, "definitions": "The barrier for holes is the channel's valence edge less the insulator's, and that for electrons is the insulator's conduction edge less the channel's. By our own rule, the glass's valence edge passes over one filled level for every 20 anions, which in oxides usually puts it 0.2 to 0.7 eV under the highest, and with nitrogen can put it further. Its conduction edge passes over up to as many empty levels that are spread over fewer than ten atoms.", "notes_on_the_results": {"why_null": "Most of this design's stacks have no gap, so charge can cross their interfaces and pin the line-up. The mean barriers are left null, as are those of each stack with no gap."}, "run_times": ["r²SCAN and HSE06 on the channel in our DFT code, 2 runs (3 to 12 atoms): 8 to 30 s each on 16 vCPUs (AMD EPYC, Intel Xeon).", "melt, quench and vibrations of the glass with PET-MAD, 6 runs (99 atoms): 1,727 to 2,499 s each on 4 vCPUs (AMD EPYC).", "r²SCAN relaxation of the glass in our DFT code, 6 runs (99 atoms): 224 to 1,028 s each on 16 vCPUs (AMD EPYC, Intel Xeon).", "levels of the glass in our DFT code, once with HSE06 and twice with dielectric-dependent PBE0, 6 runs (99 atoms): 492 to 1,170 s each on 16 vCPUs (AMD EPYC, Intel Xeon).", "melt and quench of the film with PET-MAD, 16 runs (120 atoms): 1,386 to 1,909 s each on 4 vCPUs (AMD EPYC).", "relaxation of the sheet on the film with PET-MAD and D3, 16 runs (156 atoms): 379 to 689 s each on 4 vCPUs (AMD EPYC).", "r²SCAN+rVV10 relaxation of the stack in our DFT code, 16 runs (156 atoms): 99 to 565 s each on 16 vCPUs (AMD EPYC, Intel Xeon)."]}